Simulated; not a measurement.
{"formula": "LaFeGeH", "space_group": "P4/nmm", "property": "magnetic ground state among collinear orders", "method": {"name": "r²SCAN", "program": "dft", "known_error": "On metals of V to Ni other than oxides and halides in our tests, it told rightly whether a magnet has a net moment or is an antiferromagnet in 82 of 96, made strong magnets' net moments 14% too large on average, and gave moments to 13 of 22 that have no magnetic order. Its competing phases and elements may have used any of our builds. Put on one zero, their energies agreed within 0.13 meV per atom in nine of ten, but about one magnetic run in fifty ended in another state."}, "notes": ["The moments are spins alone, and a site's is that within a sphere whose radius is about 0.4 of its atom's shortest bond.", "Plain r²SCAN's moments in the antiferromagnetic metals that we tested were about right where the measured ones are large, but 1 to 2 μB too high where those are about 2 μB or less. Plain r²SCAN also gives moments, small or large, to many metals that have no magnetic order.", "r²SCAN puts the magnetic metals Cr, Fe and Co too low in energy beside many of their compounds, so this crystal's energy above the hull may be too high."], "caution": "Some of these results are doubtful; see the notes after them.", "structure": {"origin_choice": 2, "cell": {"a": 4.12, "c": 8.061}, "sites": [["La", "2c", 0.25, 0.25, 0.3337], ["Fe", "2a", 0.75, 0.25, 0], ["Ge", "2c", 0.25, 0.25, 0.8291], ["H", "2b", 0.75, 0.25, 0.5]], "relaxed_in": "r²SCAN", "starting_structure": "a calculated one, made by putting other elements into a structure from the Materials Project or the Crystallography Open Database and relaxing it with the learned potential PET-OMat"}, "values": {"magnetic_order": "antiferromagnetic", "kind_of_order_is_decided_in_this_method": true, "net_moment_μB_per_formula_unit": 0.0, "site_moments_μB": {"Fe": [2.81, -2.81]}, "list_of_orders": [{"order": "the ground state's order (spins opposed in half of the Fe–Fe pairs at 2.85 Å, all at 4.03 Å and all at 8.35 Å)", "energy_meV_per_magnetic_atom": -65}, {"order": "spins opposed in half of the Fe–Fe pairs at 2.85 Å, all at 4.03 Å and half at 8.35 Å", "energy_meV_per_magnetic_atom": -62}, {"order": "spins opposed in half of the Fe–Fe pairs at 2.85 Å, all at 4.03 Å and none at 8.35 Å", "energy_meV_per_magnetic_atom": -60}, {"order": "spins opposed in half of the Fe–Fe pairs at 2.85 Å, half at 4.03 Å and none at 8.35 Å", "energy_meV_per_magnetic_atom": -14.1}, {"order": "parallel spins", "energy_meV_per_magnetic_atom": 0}, {"order": "spins opposed in all of the Fe–Fe pairs at 2.85 Å, none at 4.03 Å and all at 8.35 Å", "energy_meV_per_magnetic_atom": 71}]}, "ground_state": {"method": "r²SCAN", "program": "dft", "energy_above_hull_meV_per_atom": 59}, "notes_on_the_results": {"notes": ["By their coarse meshes of k-points, the list's energies can be several meV off.", "Spins are opposed in half of the Fe–Fe pairs at 2.91 Å and in all at 4.12 Å. The spins form alternating (111) layers, 2.7 Å apart.", "This is the lowest state found from 12 collinear starts. The list's distances and energies, per Fe, are from rougher runs with fewer k-points, on the structure relaxed from parallel spins. With the two compared states relaxed and with the full k-points, this state lies 101 meV per Fe below parallel spins. The list leaves out further states, from −10.4 up.", "In its magnetic order, a distortion strains the crystal by up to 1.8%, which is averaged out in the structure that is given.", "The ground state's bands, in r²SCAN, touch or overlap only slightly, and that functional can close a real gap."]}}